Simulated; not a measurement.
{"property": "XPS core-level shifts at a defect", "host": "zircon, ZrSiO₄", "formula": "ZrSiO4", "space_group": "I4_1/amd", "defect": "an interstitial H", "symbol": "H_i(-1)", "charge": -1, "series": ["Core-level shifts of the host's atoms around an interstitial guest in zircon, ZrSiO₄"], "method": "Every value is calculated by DFT, and not measured, in the plane-wave PAW program VASP 6.6.1. The cell has 180 sites, on a lattice from r²SCAN in our DFT code, with one mean-value k-point, a cutoff of 410 eV and the PAW files H, O, Si_GW and Zr_sv. The start is the lowest state of this charge in an earlier search of many sites, shapes and spins, in r²SCAN and HSE06. Its relaxation is in the meta-GGA r²SCAN, as a closed shell. That state's bonds, charges and core levels are used to choose at most three atoms, within 5.5 Å of the defect. On that structure, r²SCAN, the screened hybrid HSE06 and the GGA PBEsol give each one's binding energy as the difference of two total energies (ΔSCF), without and with a whole core hole. Its electron leaves the cell, the valence electrons relax, and the atoms and the other core electrons are held. The hole has no spin, and there is no spin–orbit coupling. Such an energy holds a constant of the PAW file, so only its shift is given, from a reference in the same supercell. Our own code aligns each cell with the perfect one by its far atoms' core levels, and takes out the potential of a charged defect's images, as Kumagai and Oba's point charges (Phys. Rev. B 89, 195205) in the crystal's calculated static permittivity. Bader charges are from critic2, with the smooth valence density summed in the whole density's basins, so they can differ from all-electron ones. The warm-ups start from neutral atoms' density, which in a charged cell draws a harmless warning from VASP's mixer (BRMIX).", "definitions": "A positive shift is to a higher binding energy. It's that between two peaks of one sample, with one Fermi level, in the limit of few defects. A defect that moves the Fermi level also moves all the peaks together, which isn't counted. A charged defect's own potential is counted, with no screening by free carriers or by a nearby defect of the other sign. The initial-state part is from the Kohn–Sham core level in the ground state, and the screening part is the rest, which is negative where the electrons screen the hole better than at the reference. The final state is the one that an SCF with a closed shell reached, and there are no satellites, widths or intensities. Few atoms lie beside a dilute defect, so a shift doesn't show that its peak could be seen. A small v is a vacancy.", "lab_check": "This method missed its lab check, whose mark was a mean miss of 25%. On 36 shifts of a host's atom with one or two known bonds changed, r²SCAN's mean miss was 0.63 eV, or 56% of the measured shifts' mean size (59% in HSE06 and 52% in PBEsol). Of the 34 that were measured at 0.3 eV or more, it gave 33 the right sign and 1 almost no shift, but it gave the smaller shift of Si–H in silicon the wrong sign. All are lines of O, C, Si, Ge or As, so no metal's line was checked, and none was measured at a lone defect in a bulk crystal. They are of the same bond at a surface, at an interface or in a film, where its strain, screening and charge differ. Our shift was too large in 13 of the 14 where our defect was charged (mostly O–H), and too small in 15 of the 22 where it was neutral. On 6 shifts between two forms of a guest, mostly in heavily doped or implanted samples, r²SCAN's mean miss was 2.55 eV (89%), with every sign right. Most of that miss is from two shifts in SiO₂ between forms of opposite charge, which it made about 2.5 times too large.", "known_error": "In our tests in r²SCAN, a cell about twice as large moved 35 shifts at 16 charged defects by a mean 0.02 eV (1.5% of their mean size) and at most 0.08, and 12 shifts at 6 neutral ones by a mean 0.04 eV (6%) and at most 0.15, at a deep defect in silicon. A cutoff of 600 eV with harder PAW files for the light elements moved 20 shifts by a mean 0.01 eV (0.7%). Like atoms' core levels in the perfect cells differ by up to 0.04 eV, and mostly by under 0.01, so a shift of under 0.1 eV means little. Searching 61 defects again, with three times the random moves, found a lower state at 7 of their 183 stable charges (4%).", "notes": ["H has no core level.", "In our tests on a few gas molecules, the frozen core of this PAW file for Si made Si 2p shifts about 10% larger than all-electron ΔSCF's in PySCF with bonds to F or Cl, and about 20% with bonds to O."], "lines": [{"line": "Si 2p", "atom": "Si2", "which": "the Si whose bonds the defect changes most, or one of several such, which is on or near a site of its own, 1.6 Å from the nearest part of the defect", "neighbours_in_r²SCAN": "1 H at 1.61 Å and 4 O at 1.66 to 1.71 Å", "Bader_charge_in_r²SCAN_e": 3.15, "against": "the line of Si in the perfect crystal", "shift_eV": {"r²SCAN": -0.59, "HSE06": -0.6, "PBEsol": -0.59}, "agreement_between_methods": "The three methods agree on the sign. They span 0.01 eV, or 2% of their mean size.", "parts_in_r²SCAN_eV": {"initial_state": -0.31, "screening": -0.28}, "alignment_and_images_included_in_r²SCAN_eV": -0.23, "reference_sites_in_r²SCAN": [{"neighbours": "4 O at 1.62 Å", "Bader_charge_e": 3.19}]}, {"line": "O 1s", "atom": "O12", "which": "of the O at and around the defect, the one with the largest initial-state shift, which is on or near a site of its own, 3.3 Å from the nearest part of the defect", "neighbours_in_r²SCAN": "1 Si at 1.71 Å and 2 Zr at 2.14 to 2.26 Å", "Bader_charge_in_r²SCAN_e": -1.45, "against": "the line of O in the perfect crystal", "shift_eV": {"r²SCAN": -0.91, "HSE06": -0.94, "PBEsol": -0.86}, "agreement_between_methods": "The three methods agree on the sign. They span 0.08 eV, or 9% of their mean size.", "parts_in_r²SCAN_eV": {"initial_state": -0.68, "screening": -0.23}, "alignment_and_images_included_in_r²SCAN_eV": -0.22, "reference_sites_in_r²SCAN": [{"neighbours": "1 Si at 1.62 Å and 2 Zr at 2.13 to 2.28 Å", "Bader_charge_e": -1.48}]}, {"line": "Zr 3d", "atom": "Zr17", "which": "of the Zr at and around the defect, the one with the largest initial-state shift, which is on or near a site of its own, 4.1 Å from the nearest part of the defect", "neighbours_in_r²SCAN": "8 O at 2.13 to 2.29 Å", "Bader_charge_in_r²SCAN_e": 2.74, "against": "the line of Zr in the perfect crystal", "shift_eV": {"r²SCAN": -0.55, "HSE06": -0.56, "PBEsol": -0.52}, "agreement_between_methods": "The three methods agree on the sign. They span 0.04 eV, or 7% of their mean size.", "parts_in_r²SCAN_eV": {"initial_state": -0.52, "screening": -0.03}, "alignment_and_images_included_in_r²SCAN_eV": -0.21, "reference_sites_in_r²SCAN": [{"neighbours": "8 O at 2.13 to 2.28 Å", "Bader_charge_e": 2.75}]}], "structure_in_r²SCAN": {"shape": "One H lies between the sites, with 2 Si at 1.61 to 1.62 Å.", "largest_force_eV_per_Å": 0.02, "triplet_above_the_closed_shell_at_this_structure_and_k_point_eV": 4.17, "nearest_and_most_shifted_atoms": {"columns": "atom, x, y and z (Å from the defect's middle), Bader charge (e), and initial-state shift (eV; O 1s, Si 2p and Zr 3d) from its own site in the perfect crystal, or for one of the defect's own atoms from its reference", "rows": ["H1 0.000 0.000 0.000 -0.71 –", "Si2 1.459 0.014 0.690 +3.15 -0.31", "Si3 -1.460 0.016 -0.691 +3.15 -0.31", "O4 0.431 0.019 1.997 -1.44 -0.47", "O5 -0.430 0.021 -1.997 -1.44 -0.46", "O6 -1.778 -1.230 0.358 -1.46 -0.51", "O7 1.778 -1.231 -0.358 -1.46 -0.52", "O8 -1.767 1.264 0.356 -1.46 -0.51", "O9 1.768 1.263 -0.358 -1.46 -0.51", "Zr10 -1.680 0.017 2.280 +2.74 -0.29", "Zr11 1.681 0.017 -2.281 +2.74 -0.29", "O12 2.784 0.016 1.779 -1.45 -0.68", "O13 -2.783 0.018 -1.780 -1.45 -0.68", "O14 0.441 -3.259 1.175 -1.49 -0.21", "O15 -0.439 -3.261 -1.172 -1.49 -0.21", "O16 -0.440 3.294 -1.176 -1.49 -0.21", "Zr17 1.649 0.016 3.739 +2.74 -0.52", "Zr18 -1.648 0.018 -3.740 +2.74 -0.52"]}, "primitive_cell_Å": ["3.3114 3.3114 2.9940", "-3.3114 -3.3114 2.9940", "3.3114 -3.3114 -2.9940"], "supercell_matrix": [[-3, -2, -2], [2, 0, -1], [0, -1, 2]], "nearest_image_Å": 13.8}, "run_times": ["r²SCAN relaxation in VASP, with core levels and a triplet's single point (181 atoms): 1,503 s on 16 vCPUs (AMD EPYC).", "r²SCAN relaxation of the perfect cell in VASP, with core levels (180 atoms): 726 s on 16 vCPUs (AMD EPYC).", "r²SCAN single point in VASP, and its Bader charges in critic2, 2 runs (180 to 181 atoms): 317 to 496 s each on 16 vCPUs (Intel Xeon).", "r²SCAN single points without a core hole and with each, in VASP, from a semilocal warm-up, 4 runs (180 to 181 atoms): 454 to 2,639 s each on 16 vCPUs (AMD EPYC).", "HSE06 single point without a core hole, in VASP, from a semilocal warm-up, 2 runs (180 to 181 atoms): 1,585 to 2,265 s each on 16 vCPUs (AMD EPYC).", "HSE06 single point with a core hole, in VASP, from a semilocal warm-up, 6 runs (180 to 181 atoms): 1,510 to 2,399 s each on 16 vCPUs (AMD EPYC).", "PBEsol single points without a core hole and with each, in VASP, from a semilocal warm-up, 4 runs (180 to 181 atoms): 409 to 985 s each on 16 vCPUs (AMD EPYC).", "PBEsol single point without a core hole, in VASP, from a semilocal warm-up (180 atoms): 254 s on 16 vCPUs (AMD EPYC)."]}